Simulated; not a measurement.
{"formula": "TaCo2", "space_group": "P6_3/mmc", "property": "surface energy and work function", "of": {"face": "(1 0 -1 0)", "termination": "Ta2Co, with 2 Co at 0.69 Å beneath it as cut"}, "method": {"name": "r²SCAN on a slab", "program": "dft", "known_error": "In our r²SCAN tests on four faces of Fe and Ni, work functions were 0.25 to 1.0 eV too low, and Fe's mean surface energy matched measurement; other magnets' are untested."}, "notes": ["Those differ slightly, which adds to the error of any difference between the runs, and can by itself fail a check.", "The slab was started in the crystal's magnetic order, and no other was tried at the face.", "The surface stress is rough: in our test on one face of a metal, it went from 0.8 to 1.9 N/m with the mesh and the thickness.", "The moments are sizes, for each element's outermost atoms, however deep those lie. Each is within a sphere whose radius is about 0.4 of its atom's shortest bond, so a change in that bond at the face changes the value by that alone.", "The cut breaks 43.1 Ta–Co (2.75 to 2.82 Å), 10.8 Co–Co (2.34 Å) and 10.8 Ta–Ta (2.91 Å) bonds per nm², for the two new faces together.", "The slab is bare and stoichiometric. A learned potential (PET-OMat) chose its cut and starting positions, from which r²SCAN relaxed it. A reconstruction may have been missed, and no other thickness was tried.", "The values leave out spin–orbit coupling.", "The remaining notes are on the crystal's structure and ground state.", "r²SCAN puts the magnetic metals Cr, Fe and Co too low in energy beside many of their compounds, so one that has been made can seem unstable, most of all where that element is among its competing phases.", "r²SCAN can give a metal moments that are too large, or that the real one lacks, and can choose the wrong order."], "caution": "The crystal's structure or ground state is in some doubt; see the notes after the results.", "structure": {"cell": {"a": 4.784, "c": 7.766}, "sites": [["Ta", "4f", "1/3", "2/3", 0.0584], ["Co", "2a", 0, 0, 0], ["Co", "6h", 0.8297, 0.6594, 0.25]], "relaxed_in": "r²SCAN", "starting_structure": "a calculated one from the Materials Project", "slab": {"atoms": 36, "thickness_A": 12.4, "surface_cell": {"a": 4.78, "b": 7.77, "gamma": 90.0}}}, "values": {"surface_energy_J_per_m2": 2.82, "work_function_eV": 4.24, "tensile_surface_stress_averaged_over_directions_N_per_m": 2.3, "outer_atoms_move_out_from_slab_middle_A": {"Ta": -0.17, "Co": 0.01}, "moment_within_spheres_of_topmost_atoms_μB": {"Co": 1.83}, "their_moment_within_spheres_in_the_crystal_μB": {"Co": 1.61}}, "ground_state": {"method": "r²SCAN", "program": "dft", "energy_above_hull_meV_per_atom": 38, "magnetic_order": "ferromagnetic", "kind_of_order_is_decided_in_this_method": false}, "notes_on_the_results": {"notes": ["The remaining notes are on the crystal's structure and ground state.", "Another structure of this formula, one built by analogy in space group I4/mmm, lies 16 meV per atom below the crystal.", "The magnetic order is undecided, since the lowest states are too close to rank with confidence."]}, "run_times": {"this_property": ["The learned potential PET-OMat, first guess at the structure, which DFT may not use (12 atoms): 8 s on 4 vCPUs (Intel Xeon).", "The learned potential PET-OMat, screening and relaxations of candidate slabs, 3 runs (at most 96 atoms): from 54 s (1 face) to 5.2 min (12 faces) on 16 vCPUs, summing to 8.3 min.", "r²SCAN relaxation in a fixed cell, 5 runs (spin-polarised, cell with vacuum): from 86 s (24 atoms, 64 k-points, 7 steps) to 13 min (72 atoms, 16 k-points, 7 steps) on 16 vCPUs (AMD EPYC), summing to 34 min.", "r²SCAN single point, 8 runs (spin-polarised): from 14 s (12 atoms, 1,296 k-points) to 5.6 min (36 atoms, 72 k-points, cell with vacuum) on 16 vCPUs (AMD EPYC), summing to 18 min.", "r²SCAN single point (72 atoms, 36 k-points, spin-polarised, cell with vacuum): 7.0 min on 32 vCPUs (AMD EPYC).", "r²SCAN single point (72 atoms, 48 k-points, spin-polarised, cell with vacuum): 34 min on 32 vCPUs (AMD EPYC).", "Together these used 38 vCPU-hours.", "These runs were for 5 cuts of its faces together."]}}